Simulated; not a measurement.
{"formula": "Na2Ba6Cr2Ru2O17", "space_group": "P6_3/mmc", "property": "magnetic ground state among collinear orders", "method": {"name": "r²SCAN", "program": "dft", "known_error": "On insulators without a U in our tests, it told rightly whether a magnet has a net moment or is an antiferromagnet in 124 of 135, missed measured ordered moments by 0.4 μB on average, and gave an order to 9 of 22 that really have none. Its competing phases and elements may have used any of our builds. Put on one zero, their energies agreed within 0.13 meV per atom in nine of ten, but about one magnetic run in fifty ended in another state."}, "notes": ["The moments are spins alone, and a site's is that within a sphere whose radius is about 0.4 of its atom's shortest bond. That holds only a third to three quarters of a 4d or 5d ion's spin.", "A label such as O3 counts that element's sites, in the structure's order."], "caution": "Some of these results are doubtful; see the notes after them.", "structure": {"cell": {"a": 5.836, "c": 29.645}, "sites": [["Na", "4e", 0, 0, 0.1244], ["Ba", "2a", 0, 0, 0], ["Ba", "2b", 0, 0, 0.25], ["Ba", "4f", "1/3", "2/3", 0.0928], ["Ba", "4f", "1/3", "2/3", 0.6789], ["Cr", "4f", "1/3", "2/3", 0.5523], ["Ru", "4f", "1/3", "2/3", 0.2046], ["O", "4f", "1/3", "2/3", 0.0042], ["O", "6h", 0.4875, -0.025, 0.25], ["O", "12k", 0.1774, 0.3548, 0.1702], ["O", "12k", 0.1764, 0.3528, 0.5732]], "relaxed_in": "r²SCAN", "starting_structure": "a measured one from the Crystallography Open Database"}, "values": {"magnetic_order": "antiferromagnetic", "kind_of_order_is_decided_in_this_method": true, "net_moment_μB_per_formula_unit": 0.0, "site_moments_μB": {"Cr": [0.73, -0.73], "Ru": [1.39, -1.39], "O3": [0.2, -0.2]}, "list_of_orders_from_another_structure_or_filling": [{"order": "the ground state's order (spins opposed in all of the Ru–Ru pairs at 2.50 Å, 1/3 of the Cr–Cr pairs at 4.58 Å and 2/3 of the Cr–Ru pairs at 5.67 Å)", "energy_meV_per_magnetic_atom": -61}, {"order": "spins opposed in all of the Ru–Ru pairs at 2.50 Å, 1/3 of the Cr–Cr pairs at 4.58 Å and 1/3 of the Cr–Ru pairs at 5.67 Å", "energy_meV_per_magnetic_atom": -54}, {"order": "spins opposed in all of the Ru–Ru pairs at 2.50 Å, 2/3 of the Cr–Cr pairs at 4.58 Å and 1/3 of the Cr–Ru pairs at 5.67 Å", "energy_meV_per_magnetic_atom": -54}, {"order": "parallel spins (1.1 μB on Ru)", "energy_meV_per_magnetic_atom": 0}, {"order": "Cr opposed to Ru (spins opposed in none of the Ru–Ru pairs at 2.50 Å, none of the Cr–Cr pairs at 4.58 Å and all of the Cr–Ru pairs at 5.67 Å) (1.1 μB on Ru)", "energy_meV_per_magnetic_atom": 10.0}]}, "ground_state": {"method": "r²SCAN", "program": "dft", "energy_above_hull_meV_per_atom": 0}, "notes_on_the_results": {"notes": ["By their coarse meshes of k-points, the list's energies can be several meV off.", "The runs in the list of orders had another structure, spin state or filling of the orbitals than the ground state, so their energies don't measure the coupling of its spins.", "Spins are opposed in all of the Ru–Ru pairs at 2.69 Å.", "This is the lowest state found from 41 collinear starts. The list's distances and energies, per Cr or Ru atom, are from rougher runs with fewer k-points, on the structure to which parallel spins first relaxed. With the two compared states relaxed and with the full k-points, this state lies 30 meV per Cr or Ru atom below parallel spins. The list leaves out further states, from −51 up. In the list, the states at 0 and +10.0 are metals.", "Parallel spins gain 79 meV per Cr or Ru atom on leaving the crystal's symmetry, under which the electrons share a degenerate level's orbitals equally. That comes from filling some of those orbitals rather than others, together with the distortion, and mostly from the filling if the atoms hardly move. The comparison of the orders allows for it.", "In its magnetic order, a distortion shifts atoms by up to 0.05 Å, which is averaged out in the structure that is given.", "Without a U, the gap in r²SCAN of a compound with moments on an open d shell can be several times too narrow.", "The ground state leaves out spin–orbit coupling, which is strong on Ru, and can change or remove the moments, and with them the order and any gap."]}}